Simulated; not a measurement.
{"formula": "Au2In", "space_group": "Cmc2_1", "property": "plasma frequency and Fermi velocity", "method": {"name": "r²SCAN", "program": "The DFT code and BoltzTraP2 26.3.1", "known_error": "In our tests on 28 metals, its plasma frequencies missed the measured ones by 13% in the median and were mostly too high, most of all in the magnets Fe and FeSn, at 1.7 and 2.6 times the measured."}, "notes": ["BoltzTraP2 interpolated the bands from 303 irreducible k-points. The sums over the Fermi surface are at 300 K, without spin–orbit coupling. The plasma frequency is Drude's, unscreened. All electrons are taken to have one mean free path λ, which isn't calculated. Correlations that make electrons heavier are left out."], "structure": {"cell": {"a": 3.767, "b": 9.458, "c": 6.77}, "sites": [["Au", "4a", 0, 0.0693, 0], ["Au", "4a", 0, 0.3835, 0.1846], ["In", "4a", 0, 0.3274, 0.782]], "relaxed_in": "r²SCAN", "starting_structure": "a calculated one from the Alexandria database"}, "values": {"plasma_frequency_eV": 6.76, "rms_fermi_velocity_1e5_m_per_s": 11.5, "resistivity_times_mean_free_path_1e-16_ohm_m2": 13.5, "lowest_plasma_frequency_eV": 5.77, "highest_plasma_frequency_eV": 7.41, "resistivity_times_mean_free_path_along_best_axis_1e-16_ohm_m2": 12.0, "resistivity_times_mean_free_path_along_worst_axis_1e-16_ohm_m2": 16.8}, "ground_state": {"method": "r²SCAN", "program": "dft", "energy_above_hull_meV_per_atom": 3, "magnetic_order": "none"}, "notes_on_the_results": {"notes": ["The plasma frequency is 7.41 eV along c, 6.98 along b and 5.77 along a, with a root mean square of 6.76. On their own k-mesh, these sums have 0.27 states per eV and atom at the Fermi level.", "The resistivity times λ is 12.0 × 10⁻¹⁶ Ω m² along b, 12.5 along c and 16.8 along a, with a harmonic mean of 13.5."]}, "run_times": {"this_property": ["r²SCAN single point with band energies (6 atoms, 432 k-points, bands at 120 k-points): 30 s on 4 vCPUs (AMD EPYC).", "r²SCAN single point with band energies, 2 runs (6 atoms, 432 k-points): 13 s (bands at 303 k-points) and 17 s (bands at 320 k-points) on 16 vCPUs (AMD EPYC).", "BoltzTraP2, band interpolation and Boltzmann transport, 2 runs (6 atoms, 5 bands): 8 s (303 irreducible k-points) and 9 s (120 irreducible k-points) on 4 vCPUs (AMD EPYC).", "Together these used 11 vCPU-minutes."]}}